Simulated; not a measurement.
{"material": "amorphous Ge₄₀As₁₀Te₄₃S₇", "nominal_atomic_percent": {"As": 10.0, "Ge": 40.0, "S": 7.0, "Te": 43.0}, "how_its_cells_were_made": "A learned potential (a NEP) cooled 6 melts of about 100 atoms (starting temperature 1200 K) at 0.7 K/ps, under 0.3 GPa, and another, PET-MAD, annealed them. VASP, in r²SCAN+rVV10 without spin, then relaxed each glass's atoms and volume at 0 K. The melts were cooled under a load, which was chosen to bring six trial glasses near their measured densities. So fast a quench leaves more disorder than a real glass has, and the composition may really crystallise or unmix.", "cell": "Number 6 of 6. One cell's values scatter about the glass's.", "atoms_in_the_cell": {"As": 10, "Ge": 40, "S": 7, "Te": 43}, "structure": {"method": "A learned potential's quench, last relaxed in r²SCAN+rVV10 by our DFT code.", "cubic_cell_side_angstrom": 14.425, "positions_angstrom": {"As": [[7.16, 13.79, 3.93], [8.01, 3.6, 9.9], [6.7, 6.15, 4.45], [9.28, 8.68, 4.63], [1.54, 3.61, 11.46], [3.15, 10.39, 12.82], [3.79, 12.62, 13.77], [2.48, 8.86, 0.25], [7.24, 8.07, 5.96], [7.01, 2.72, 6.18]], "Ge": [[10.37, 5.56, 1.96], [6.71, 5.66, 0.82], [9.61, 7.85, 9.51], [14.11, 9.84, 3.78], [11.93, 2.08, 4.74], [3.04, 4.09, 8.24], [1.79, 13.31, 0.69], [9.14, 6.26, 4.06], [12.13, 5.68, 12.59], [14.23, 2.79, 0.44], [2.67, 0.21, 6.83], [14.11, 3.03, 9.84], [11.1, 12.52, 3.82], [13.72, 6.81, 9.06], [5.51, 12.9, 7.2], [3.18, 3.49, 4.16], [7.09, 3.05, 12.25], [14.38, 11.89, 14.13], [8.45, 6.64, 7.58], [3.78, 13.22, 3.53], [0.75, 3.43, 7.62], [3.33, 10.2, 2.15], [13.11, 10.29, 8.15], [11.05, 9.32, 11.04], [4.41, 2.15, 9.08], [6.08, 13.75, 11.03], [10.56, 0.71, 1.3], [1.27, 6.75, 5.5], [5.76, 7.59, 2.62], [13.16, 0.56, 12.41], [5.45, 10.85, 8.7], [8.5, 0.99, 5.23], [6.86, 1.99, 8.51], [7.52, 10.78, 12.06], [6.43, 7.24, 11.44], [10.69, 12.1, 6.27], [14.01, 6.63, 2.23], [8.9, 7.79, 0.0], [4.27, 2.29, 0.56], [1.94, 9.37, 6.97]], "S": [[11.12, 7.33, 0.82], [13.49, 7.56, 4.31], [1.89, 11.91, 2.74], [0.65, 9.55, 8.91], [2.84, 0.52, 9.04], [14.19, 5.16, 6.61], [4.8, 11.93, 10.68]], "Te": [[0.44, 5.08, 13.33], [2.93, 12.06, 6.23], [5.22, 11.9, 1.38], [7.49, 13.31, 13.19], [0.56, 1.47, 5.91], [11.75, 8.16, 7.5], [4.1, 9.12, 4.34], [7.89, 9.27, 2.44], [4.04, 8.65, 8.54], [12.04, 12.96, 13.66], [6.55, 0.92, 0.74], [2.43, 0.91, 2.29], [5.37, 5.09, 12.92], [3.91, 5.29, 6.13], [12.08, 4.65, 9.98], [5.52, 3.66, 2.57], [11.86, 2.5, 13.55], [6.51, 5.44, 8.88], [9.91, 4.9, 6.21], [13.23, 8.05, 11.69], [7.17, 11.71, 5.52], [9.05, 6.4, 11.74], [11.72, 10.35, 2.6], [12.61, 4.3, 2.54], [12.73, 0.1, 2.98], [4.77, 1.59, 11.65], [7.97, 10.07, 9.33], [6.08, 9.1, 13.56], [2.38, 5.81, 10.07], [2.05, 5.84, 3.0], [13.47, 12.01, 6.26], [13.19, 0.58, 9.8], [9.0, 12.9, 2.26], [4.82, 1.21, 5.51], [1.2, 0.93, 13.04], [9.88, 10.09, 13.28], [9.58, 2.44, 3.34], [11.81, 11.59, 9.98], [14.38, 9.43, 0.8], [7.83, 14.06, 9.11], [10.55, 0.37, 6.76], [8.9, 4.14, 0.28], [0.94, 11.46, 11.81]]}}, "density": {"method": "The volume that VASP's r²SCAN+rVV10 gave after the learned potential's quench.", "known_error": "It was about 4% under the measured density in 32 chalcogenide glasses and films.", "g_per_cm3": 5.18}, "thermal_conductivity": {"method": "Calculated by the harmonic theory of Allen and Feldman, in r²SCAN+rVV10 without spin, by our plane-wave PAW DFT code. That relaxed the cell's atoms again at its volume, to 0.003 eV/Å, and found its force constants by perturbation theory, at 300 eV and Γ. They were interpolated to 4×4×4 wavevectors. The long-ranged forces of the Born charges are left out in this cell, where the filled and empty levels at that k-point, which may be a defect's, lie within 0.5 eV, and the levels there are smeared by 0.05 eV. A mode's diffusivity sums its couplings to the others by the heat flux, and we gave that sum's delta function a Gaussian's standard deviation of 0.36 meV, which is four spacings of the lower half of the modes. The modes have Bose–Einstein statistics, and the structure is frozen at every temperature. Anharmonicity, the long free paths of sound waves, any electrons' heat and a film's interfaces are left out.", "known_error": "It usually reads low, and it failed its check on changes. For about 35 chalcogenide glasses and films at room temperature, it gave a median of about 0.75 of the measured value, and 0.6 to 1.15 for eight in ten. Most bulk selenides read about 0.7, as did Ge₂Sb₂Te₅, the best-measured film, while one laboratory's films and two Te-rich glasses mostly read high. It followed the changes among bulk Ge–Ga–Se glasses, but among like tellurides it did worse than assuming none. Other temperatures are unchecked, and many such glasses soften or crystallise below 600 K.", "at_300_k_w_per_m_k": 0.155, "along_x_y_and_z_at_300_k_w_per_m_k": [0.139, 0.167, 0.158], "by_temperature_w_per_m_k": {"100 K": 0.143, "150 K": 0.15, "200 K": 0.153, "250 K": 0.154, "300 K": 0.155, "400 K": 0.156, "500 K": 0.156, "600 K": 0.156}}, "run_times": ["r²SCAN+rVV10 relaxation, perturbation theory and Allen–Feldman sums in our DFT code (100 atoms): 1,028 s on 16 vCPUs (AMD EPYC)."]}